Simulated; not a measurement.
{"formula": "CaCo2As2", "space_group": "I4/mmm", "property": "Raman spectrum", "method": {"name": "harmonic modes at Γ, from force constants by displacements in r²SCAN", "program": "The DFT code, with our own scripts for the modes and their symmetries", "known_error": "In our tests on 8 metals, half of 23 measured Raman lines were met within 2.1%, but three were 13 to 15% off."}, "notes": ["Only a few kinds of bond are examined in naming a mode's motion, so it may also stretch others.", "The lines' areas aren't calculated.", "Scattering by magnons is left out.", "The k-points can move a metal's low modes far: in our tests a denser mesh raised one by half in one metal, and made a large imaginary one real in another.", "The remaining notes are on the crystal's structure and ground state.", "r²SCAN puts the magnetic metals Cr, Fe and Co too low in energy beside many of their compounds, so one that has been made can seem unstable, most of all where that element is among its competing phases.", "r²SCAN can give a metal moments that are too large, or that the real one lacks, and can choose the wrong order."], "caution": "Some of these results are doubtful; see the notes after them.", "values": {"lines_allowed_by_symmetry": 4, "strongest_line_cm-1": null, "strongest_line_percent_of_area": null, "strongest_line_efficiency_1e-9_per_cm_per_sr": null, "total_efficiency_1e-9_per_cm_per_sr": null, "lines": [{"frequency_cm-1": 122, "symmetry": "Eg", "kinetic_energy_and_motion": "As 58%, Co 42%"}, {"frequency_cm-1": 174, "symmetry": "B1g", "kinetic_energy_and_motion": "Co 100%"}, {"frequency_cm-1": 221, "symmetry": "A1g", "kinetic_energy_and_motion": "As 100%"}, {"frequency_cm-1": 277, "symmetry": "Eg", "kinetic_energy_and_motion": "Co 58%, As 42%; stretches Co–As"}], "optical_modes_by_where_symmetry_allows_them": {"Raman": "A1g + B1g + 2Eg", "infrared": "2A2u + 2Eu"}}, "structure": {"cell": {"a": 4.005, "c": 10.099}, "sites": [["Ca", "2a", 0, 0, 0], ["Co", "4d", 0, 0.5, 0.25], ["As", "4e", 0, 0, 0.3638]], "relaxed_in": "r²SCAN", "starting_structure": "a calculated one from the Materials Project"}, "ground_state": {"method": "r²SCAN", "program": "dft", "energy_above_hull_meV_per_atom": 1, "magnetic_order": "ferromagnetic"}, "notes_on_the_results": {"notes": ["In r²SCAN the crystal has no gap, so any laser would be in resonance.", "A separate calculation of its harmonic spectrum, by frozen waves, found no imaginary mode at its own wavevectors."]}, "run_times": {"this_property": ["r²SCAN finite-difference Γ-point phonons with their ground state (5 atoms, 1,125 k-points, spin-polarised): 2.9 min on 16 vCPUs (AMD EPYC)."]}}